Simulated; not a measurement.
{"series": "desorption of a group V dimer, as the strain changes (reaction: 2 Bi (top layer) → Bi₂(g) + a dimer vacancy; crystal: Si; face: (001)-2×1; cover of the other sites: none; top layers: one whole layer of the element that leaves; at the two atoms of one dimer (bare Bi and bare Bi))", "what_changes": "the strain", "about": "These values are gathered from the members' own records, and the series may have further members that aren't given here. A pair of members is compared in the methods that have both. The methods disagree on it if two put it in opposite orders, each by more than any stated margin, and it's otherwise too close to tell if one is within that margin. Signs are counted likewise. A percentage is null where the mean size is within the margin. Agreement between methods doesn't show that they're right.", "quantities": [{"quantity": "the reaction energy, in eV", "methods_and_checks": ["Plane-wave PAW DFT on slabs in the DFT code, with no zero-point terms. A learned potential proposed the structures, r²SCAN+rVV10 converged them, and any other method is a single point on those. This sort of step hasn't been checked against measurements. Where 17 of our saddles' energies from the gas were set against experiments, mostly for small molecules on silicon and metals, r²SCAN+rVV10 was off by 0.38 eV on average (70% of their mean size), and too low in 16. On the same structures the error was 0.30 eV (55%) in rev-vdW-DF2, 0.28 eV (51%) in RPBE. RPBE has no dispersion term, so can put a state that dispersion binds, as it does a large adsorbed molecule, far too high. The methods' agreement is therefore also counted without it."], "members": [{"member": "strained by −3.0% in its plane", "note": "Its own record lists a doubt.", "r²SCAN+rVV10": 2.36, "HSE06-D3(BJ)": 3.44, "rev-vdW-DF2": 1.79, "RPBE": 0.43}, {"member": "none", "note": "Its own record lists a doubt.", "r²SCAN+rVV10": 3.8, "HSE06-D3(BJ)": 4.79, "rev-vdW-DF2": 3.14, "RPBE": 1.85}, {"member": "strained by +3.0% in its plane", "note": "Its own record lists a doubt.", "r²SCAN+rVV10": 5.0, "HSE06-D3(BJ)": 5.85, "rev-vdW-DF2": 4.26, "RPBE": 3.07, "ωB97M-V": 5.72}], "agreement": {"margin": 0.03, "all methods but RPBE": {"on_each_member's_sign": {"agree": 3, "disagree": 0}, "on_each_pair's_order": {"agree": 3, "disagree": 0}}, "all methods": {"on_each_member's_sign": {"agree": 3, "disagree": 0}, "on_each_pair's_order": {"agree": 3, "disagree": 0}}, "HSE06-D3(BJ) against r²SCAN+rVV10": {"on_each_member's_sign": {"agree": 3, "disagree": 0}, "on_each_pair's_order": {"agree": 3, "disagree": 0}, "mean_difference": 0.973, "mean_absolute_difference_as_percent_of_the_mean_size": 26.2, "mean_absolute_difference_in_changes_between_members_as_percent_of_their_mean_size": 8.7}, "rev-vdW-DF2 against r²SCAN+rVV10": {"on_each_member's_sign": {"agree": 3, "disagree": 0}, "on_each_pair's_order": {"agree": 3, "disagree": 0}, "mean_difference": -0.657, "mean_absolute_difference_as_percent_of_the_mean_size": 17.7, "mean_absolute_difference_in_changes_between_members_as_percent_of_their_mean_size": 6.4}, "RPBE against r²SCAN+rVV10": {"on_each_member's_sign": {"agree": 3, "disagree": 0}, "on_each_pair's_order": {"agree": 3, "disagree": 0}, "mean_difference": -1.94, "mean_absolute_difference_as_percent_of_the_mean_size": 52.1, "mean_absolute_difference_in_changes_between_members_as_percent_of_their_mean_size": 0.8}}}]}